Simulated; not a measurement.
{"material": "HfCo₂ on GaN(000-1)", "family": "contacts to nitride semiconductors", "design": {"semiconductor": "GaN", "face": "(000-1)", "contact": "HfCo2"}, "name": "HfCo₂ on GaN(000-1)", "semiconductor": "GaN", "semiconductor_face": "(000-1)", "contact": "HfCo2", "contact_structure": "relaxed from COD 1524140", "contact_space_group": "Fd-3m", "spin": "collinear, started from parallel moments", "terminating_element": null, "segregated_element": null, "method": "Periodic cells of alternating semiconductor and contact, each with two interfaces and its own orientation of the contact, which takes the strain. The learned potential PET-MAD chose each cell's endings and arrangement. Our DFT code then relaxed all but the semiconductor's middle in r²SCAN (PAW, 480 eV). A barrier joins r²SCAN's Fermi level to the bulk's HSE06 band edges through the electrostatic potential in that middle, with spin–orbit coupling in the valence edge. It is the named face's, and the interface energy is the mean of that face's and the opposite one's. The interface energy is against the bulk semiconductor and the strained contact, whose strain energy is r²SCAN's, at the chemical potentials given, which are in the middle of any range that is left free, and against the pure element for any added atoms. What any stress in that crystal adds to their difference is taken out. The comparison with measurements doesn't test that strain energy. The interface energy with no reservoir has each cell at the potentials that favour it least, of those that the two crystals allow. A relaxation has settled once its forces are under 0.12 eV/Å and the next step promises under 0.03 eV, or once they are under 0.35 eV/Å and two steps have gained under 0.03 eV.", "check_against_measurements": {"summary": "This method failed its comparison with measurements on such contacts. Against published electron barriers of 13 contacts on GaN and AlN, it was 1.16 eV off (root mean square), though studies of n-type and p-type layers differ by more than that among themselves. Within one study, the difference between two contacts was 1.00 eV off, which is worse than the 0.42 eV of predicting none. AlGaN₂, BN, most compounds and interface energies are unchecked. That comparison came before the search was made to favour stoichiometric faces, and a rerun of most of its cases was still worse than predicting none. The calculated gaps of GaN and AlN are 3.15 and 5.61 eV, against a measured 3.43 (Liu et al., MRS Proceedings) and 6.02 (Physical Review B 82, 075208, 2010). So these values are this method's, and aren't known to be a real contact's.", "properties": {}}, "notes": ["with one cell, the barrier is that of the arrangement found, and another search could give a different one", "on this polar face the barrier is rough, as the potential's slope in the semiconductor's middle is followed in a straight line to the face", "every interface is clean and at 0 K; the search lets the outer 3 to 4 Å of each crystal mix, which for a reactive metal can take up most or all of the contact, as that may be only 11 Å thick", "the search is short and can miss the lowest arrangement, and the barriers have no image lowering or band bending", "the k-mesh is shifted to leave out the zone's centre, so states at a band's very edge aren't sampled; a negative barrier means that the Fermi level lies in the band, and its size is rough", "VASP supplied the band edges' small steps from the k-mesh to the true extrema, and the spin–orbit shift", "in choosing the cells, any more or less N than a stoichiometric face has was priced at whichever end of the semiconductor's range of chemical potentials favours it least", "the search could add or remove outer atoms, so the element that meets the contact needn't be the one that usually ends this face"], "caution": "Some of these results are doubtful; see the notes after them.", "electron_barrier_eV": 1.07, "hole_barrier_eV": 2.09, "hse06_band_gap_eV": 3.15, "interface_energy_J_per_m2": 0.05, "interface_energy_with_no_reservoir_J_per_m2": 1.04, "values_are": "means over the cells", "cells_without_a_result": 0, "barrier_standard_error_eV": 0.27, "barrier_standard_error_is": "from the 0.27 eV by which such a contact's cells usually scatter", "chemical_potentials_against_the_elements_eV": {"Ga": -0.65, "N": -0.65, "Hf": -0.44, "Co": -0.22}, "cells": [{"contact_face": "(111)", "contact_strains_percent": [-0.0, -0.0], "area_angstrom2": 61.6, "formula": "Co39Ga54Hf25N62", "electron_barrier_eV": 1.07, "hole_barrier_eV": 2.09, "interface_energy_J_per_m2": 0.05, "rough_electron_barrier_at_the_opposite_face_eV": 0.86, "k_mesh": [4, 4, 1], "largest_force_eV_per_angstrom": 0.119, "relaxation_settled": true, "thickest_mixed_layer_angstrom": 1.1, "contact_atoms": 64, "contact_atoms_over_3.6_angstrom_from_the_semiconductors": 39, "structure_from_the_learned_potential": {"lattice_angstrom": [[6.377, 5.523, 0.0], [-7.971, 2.761, 0.0], [-4.33, -0.759, 35.751]], "species": ["Co", "Co", "Co", "Co", "Co", "Co", "Co", "Co", "Co", "Hf", "Hf", "Co", "Co", "Co", "Hf", "Hf", "Hf", "N", "N", "N", "N", "N", "N", "Hf", "Hf", "Ga", "Ga", "Ga", "N", "N", "N", "N", "N", "N", "N", "Ga", "Ga", "Ga", "Ga", "Ga", "Ga", "Ga", "Ga", "Ga", "Ga", "Ga", "N", "N", "N", "N", "N", "N", "N", "Ga", "Ga", "Ga", "Ga", "Ga", "Ga", "Ga", "N", "N", "N", "N", "N", "N", "N", "Ga", "Ga", "Ga", "Ga", "Ga", "Ga", "Ga", "N", "N", "N", "N", "N", "N", "N", "Ga", "Ga", "Ga", "Ga", "Ga", "Ga", "Ga", "N", "N", "N", "N", "N", "N", "N", "Ga", "Ga", "Ga", "Ga", "Ga", "Ga", "Ga", "N", "N", "N", "N", "N", "N", "N", "Ga", "Ga", "Ga", "Ga", "Ga", "Ga", "Ga", "N", "N", "N", "N", "N", "N", "N", "Ga", "Ga", "Ga", "Ga", "Ga", "Hf", "N", "N", "N", "N", "N", "N", "N", "Hf", "Hf", "Co", "Co", "Co", "Hf", "Hf", "Hf", "Co", "Co", "Co", "Co", "Co", "Co", "Co", "Co", "Co", "Hf", "Hf", "Hf", "Co", "Co", "Co", "Hf", "Hf", "Hf", "Co", "Co", "Co", "Co", "Co", "Co", "Co", "Co", "Co", "Hf", "Hf", "Hf", "Co", "Co", "Co", "Hf", "Hf", "Hf"], "cartesian_positions_angstrom": [[-1.134, 1.231, -13.505], [0.547, 6.011, -13.573], [-2.813, 3.225, -13.457], [-2.062, 5.496, -13.524], [2.092, 4.131, -13.492], [2.892, 6.402, -13.462], [1.25, 1.703, -13.466], [-1.132, 7.751, -13.477], [-4.39, 5.026, -13.357], [-5.088, 2.77, -11.595], [4.417, 4.559, -11.576], [1.875, 5.554, -11.623], [-3.146, 4.62, -11.419], [-7.803, 3.52, -11.57], [-1.746, 2.388, -11.261], [-0.635, 5.274, -11.44], [1.602, 2.933, -11.178], [-1.451, 0.632, -10.038], [-6.306, 3.846, -10.126], [0.683, 6.585, -10.381], [-0.234, 3.535, -10.302], [-3.446, 2.948, -10.091], [2.792, 4.302, -10.115], [2.651, 6.372, -9.45], [-1.126, 7.613, -9.659], [-3.337, 3.414, -8.179], [-0.02, 3.66, -8.369], [3.132, 3.774, -8.187], [-3.514, 5.268, -7.511], [-4.92, 2.56, -7.478], [-2.302, 6.028, -10.344], [3.396, 5.545, -7.504], [-1.584, 2.811, -7.499], [1.556, 2.895, -7.503], [-1.415, 8.389, -7.549], [-1.399, 0.966, -7.988], [-1.828, 5.671, -8.139], [0.527, 6.131, -7.692], [-6.218, 3.873, -8.071], [-4.798, 2.721, -5.5], [-3.266, 5.477, -5.511], [-1.583, 2.772, -5.506], [0.008, 5.522, -5.414], [0.035, -0.007, -5.545], [1.576, 2.795, -5.517], [3.21, 5.539, -5.544], [-6.374, 3.692, -4.901], [3.17, 3.697, -4.898], [-3.204, 3.645, -4.9], [-1.648, 6.421, -4.914], [-1.564, 0.925, -4.922], [-0.01, 3.682, -4.872], [1.632, 6.432, -4.836], [-6.377, 3.682, -2.917], [3.188, 3.682, -2.917], [-3.188, 3.682, -2.917], [-1.594, 6.443, -2.917], [-1.594, 0.92, -2.917], [0.0, 3.682, -2.917], [1.594, 6.443, -2.917], [-4.783, 2.761, -2.277], [-3.188, 5.522, -2.277], [-1.594, 2.761, -2.277], [0.0, 5.522, -2.277], [0.0, 0.0, -2.277], [1.594, 2.761, -2.277], [3.188, 5.522, -2.277], [-4.783, 2.761, -0.32], [-3.188, 5.522, -0.32], [-1.594, 2.761, -0.32], [0.0, 5.522, -0.32], [0.0, 0.0, -0.32], [1.594, 2.761, -0.32], [3.188, 5.522, -0.32], [-6.377, 3.682, 0.32], [3.188, 3.682, 0.32], [-3.188, 3.682, 0.32], [-1.594, 6.443, 0.32], [-1.594, 0.92, 0.32], [0.0, 3.682, 0.32], [1.594, 6.443, 0.32], [-6.377, 3.682, 2.277], [3.188, 3.682, 2.277], [-3.188, 3.682, 2.277], [-1.594, 6.443, 2.277], [-1.594, 0.92, 2.277], [0.0, 3.682, 2.277], [1.594, 6.443, 2.277], [-4.783, 2.761, 2.917], [-3.188, 5.522, 2.917], [-1.594, 2.761, 2.917], [0.0, 5.522, 2.917], [0.0, 0.0, 2.917], [1.594, 2.761, 2.917], [3.188, 5.522, 2.917], [-4.78, 2.767, 4.874], [-3.186, 5.521, 4.864], [-1.592, 2.773, 4.869], [0.007, 5.53, 4.869], [-0.001, 0.01, 4.864], [1.592, 2.755, 4.869], [3.186, 5.524, 4.867], [-6.388, 3.68, 5.506], [3.19, 3.681, 5.514], [-3.179, 3.69, 5.508], [-1.598, 6.452, 5.51], [-1.6, 0.926, 5.516], [0.005, 3.69, 5.518], [1.601, 6.44, 5.505], [-1.61, 6.463, 7.45], [-1.592, 0.927, 7.452], [3.204, 3.67, 7.451], [1.594, 6.518, 7.454], [-6.324, 3.641, 7.467], [0.005, 3.687, 7.461], [-3.249, 3.664, 7.473], [-4.781, 2.761, 8.099], [-0.002, 5.555, 8.059], [1.612, 2.746, 8.073], [-1.613, 2.766, 8.082], [3.175, 5.52, 8.126], [-0.006, 0.022, 8.135], [-3.173, 5.518, 8.143], [-0.043, 5.595, 9.958], [1.613, 2.686, 9.981], [-1.589, 2.802, 9.99], [0.018, 0.047, 10.068], [-3.127, 5.483, 10.08], [3.131, 5.501, 10.231], [0.041, 3.723, 10.468], [-1.592, 6.504, 10.729], [3.221, 3.516, 10.783], [-1.572, 1.003, 10.813], [-6.479, 3.752, 10.882], [-3.008, 3.731, 10.927], [1.426, 6.412, 10.955], [-4.763, 2.842, 11.643], [0.088, 3.783, 12.532], [0.867, 1.207, 12.683], [-2.512, 4.323, 12.692], [1.858, 5.768, 12.749], [-1.057, 6.676, 12.794], [3.09, 3.236, 12.896], [-1.932, 1.437, 12.908], [-2.831, 6.064, 14.485], [5.955, 5.631, 14.49], [3.55, 5.171, 14.5], [-5.984, 3.321, 14.53], [-3.64, 3.775, 14.552], [2.005, 7.033, 14.59], [0.36, 2.359, 14.683], [-1.258, 4.27, 14.693], [1.218, 4.695, 14.707], [2.762, 2.832, 15.934], [-2.035, 1.96, 15.946], [-0.401, 6.563, 15.866], [-4.684, 2.874, 16.518], [4.89, 4.702, 16.435], [0.095, 3.78, 16.579], [2.232, 5.62, 16.968], [-2.537, 4.725, 16.964], [0.63, 1.008, 16.965], [-4.946, 4.234, 18.439], [4.625, 6.085, 18.409], [-0.162, 5.176, 18.463], [-3.358, 2.423, 18.451], [-1.752, 7.008, 18.398], [1.43, 3.327, 18.454], [0.645, 7.474, 18.436], [3.82, 3.787, 18.401], [-0.96, 2.86, 18.481], [2.228, 5.674, 19.909], [-2.587, 4.696, 19.901], [0.685, 1.013, 19.915], [2.757, 2.866, 20.338], [-2.044, 1.92, 20.371], [-0.43, 6.594, 20.356], [-4.672, 2.867, 21.238], [4.897, 4.733, 20.955], [0.094, 3.79, 20.945]]}, "structure_relaxed_in_r2scan": {"lattice_angstrom": [[6.377, 5.523, 0.0], [-7.971, 2.761, 0.0], [-4.311, -0.798, 36.033]], "species": ["Co", "Co", "Co", "Co", "Co", "Co", "Co", "Co", "Co", "Hf", "Hf", "Co", "Co", "Co", "Hf", "Hf", "Hf", "N", "N", "N", "N", "N", "N", "Hf", "Hf", "Ga", "Ga", "Ga", "N", "N", "N", "N", "N", "N", "N", "Ga", "Ga", "Ga", "Ga", "Ga", "Ga", "Ga", "Ga", "Ga", "Ga", "Ga", "N", "N", "N", "N", "N", "N", "N", "Ga", "Ga", "Ga", "Ga", "Ga", "Ga", "Ga", "N", "N", "N", "N", "N", "N", "N", "Ga", "Ga", "Ga", "Ga", "Ga", "Ga", "Ga", "N", "N", "N", "N", "N", "N", "N", "Ga", "Ga", "Ga", "Ga", "Ga", "Ga", "Ga", "N", "N", "N", "N", "N", "N", "N", "Ga", "Ga", "Ga", "Ga", "Ga", "Ga", "Ga", "N", "N", "N", "N", "N", "N", "N", "Ga", "Ga", "Ga", "Ga", "Ga", "Ga", "Ga", "N", "N", "N", "N", "N", "N", "N", "Ga", "Ga", "Ga", "Ga", "Ga", "Hf", "N", "N", "N", "N", "N", "N", "N", "Hf", "Hf", "Co", "Co", "Co", "Hf", "Hf", "Hf", "Co", "Co", "Co", "Co", "Co", "Co", "Co", "Co", "Co", "Hf", "Hf", "Hf", "Co", "Co", "Co", "Hf", "Hf", "Hf", "Co", "Co", "Co", "Co", "Co", "Co", "Co", "Co", "Co", "Hf", "Hf", "Hf", "Co", "Co", "Co", "Hf", "Hf", "Hf"], "cartesian_positions_angstrom": [[-1.153, 1.284, -13.581], [0.503, 6.002, -13.675], [-2.816, 3.223, -13.507], [-2.062, 5.512, -13.598], [2.053, 4.115, -13.555], [2.883, 6.468, -13.515], [1.242, 1.738, -13.56], [-1.158, 7.728, -13.519], [-4.416, 5.042, -13.435], [-5.087, 2.764, -11.601], [4.411, 4.574, -11.479], [1.911, 5.617, -11.698], [-3.193, 4.629, -11.477], [-7.763, 3.477, -11.656], [-1.807, 2.313, -11.2], [-0.67, 5.273, -11.442], [1.586, 2.938, -11.155], [-1.302, 0.595, -10.08], [-6.282, 3.866, -10.128], [0.621, 6.597, -10.435], [-0.273, 3.512, -10.368], [-3.459, 2.904, -10.053], [2.754, 4.335, -10.094], [2.394, 6.358, -9.32], [-1.084, 7.66, -9.627], [-3.325, 3.421, -8.173], [-0.015, 3.664, -8.408], [3.12, 3.775, -8.174], [-3.516, 5.272, -7.509], [-4.885, 2.526, -7.505], [-2.307, 6.04, -10.286], [3.395, 5.547, -7.503], [-1.579, 2.796, -7.517], [1.548, 2.876, -7.501], [-1.408, 8.383, -7.551], [-1.402, 0.946, -8.057], [-1.868, 5.613, -8.289], [0.418, 5.974, -7.635], [-6.174, 3.859, -8.037], [-4.79, 2.7, -5.521], [-3.248, 5.488, -5.519], [-1.58, 2.769, -5.53], [-0.01, 5.546, -5.422], [0.036, -0.027, -5.567], [1.564, 2.797, -5.518], [3.21, 5.545, -5.554], [-6.364, 3.688, -4.902], [3.168, 3.697, -4.892], [-3.197, 3.655, -4.895], [-1.666, 6.442, -4.859], [-1.555, 0.92, -4.904], [-0.017, 3.684, -4.847], [1.648, 6.438, -4.806], [-6.377, 3.682, -2.917], [3.188, 3.682, -2.917], [-3.188, 3.682, -2.917], [-1.594, 6.443, -2.917], [-1.594, 0.92, -2.917], [0.0, 3.682, -2.917], [1.594, 6.443, -2.917], [-4.783, 2.761, -2.277], [-3.188, 5.522, -2.277], [-1.594, 2.761, -2.277], [0.0, 5.522, -2.277], [0.0, 0.0, -2.277], [1.594, 2.761, -2.277], [3.188, 5.522, -2.277], [-4.783, 2.761, -0.32], [-3.188, 5.522, -0.32], [-1.594, 2.761, -0.32], [0.0, 5.522, -0.32], [0.0, 0.0, -0.32], [1.594, 2.761, -0.32], [3.188, 5.522, -0.32], [-6.377, 3.682, 0.32], [3.188, 3.682, 0.32], [-3.188, 3.682, 0.32], [-1.594, 6.443, 0.32], [-1.594, 0.92, 0.32], [0.0, 3.682, 0.32], [1.594, 6.443, 0.32], [-6.377, 3.682, 2.277], [3.188, 3.682, 2.277], [-3.188, 3.682, 2.277], [-1.594, 6.443, 2.277], [-1.594, 0.92, 2.277], [0.0, 3.682, 2.277], [1.594, 6.443, 2.277], [-4.783, 2.761, 2.917], [-3.188, 5.522, 2.917], [-1.594, 2.761, 2.917], [0.0, 5.522, 2.917], [0.0, 0.0, 2.917], [1.594, 2.761, 2.917], [3.188, 5.522, 2.917], [-4.78, 2.763, 4.878], [-3.183, 5.518, 4.866], [-1.598, 2.766, 4.875], [0.006, 5.526, 4.874], [0.001, 0.006, 4.865], [1.595, 2.754, 4.875], [3.185, 5.521, 4.868], [-6.384, 3.678, 5.502], [3.197, 3.68, 5.507], [-3.184, 3.69, 5.504], [-1.597, 6.451, 5.5], [-1.599, 0.916, 5.508], [0.003, 3.683, 5.501], [1.602, 6.438, 5.501], [-1.601, 6.461, 7.44], [-1.604, 0.916, 7.452], [3.207, 3.668, 7.45], [1.604, 6.51, 7.471], [-6.329, 3.638, 7.474], [0.008, 3.685, 7.448], [-3.239, 3.66, 7.479], [-4.778, 2.766, 8.114], [-0.002, 5.549, 8.039], [1.613, 2.746, 8.05], [-1.599, 2.756, 8.057], [3.177, 5.504, 8.15], [-0.014, 0.014, 8.126], [-3.163, 5.52, 8.124], [-0.048, 5.598, 9.951], [1.618, 2.694, 9.966], [-1.564, 2.779, 9.974], [-0.018, 0.027, 10.071], [-3.098, 5.482, 10.069], [3.135, 5.449, 10.273], [0.054, 3.726, 10.444], [-1.576, 6.504, 10.766], [3.241, 3.443, 10.796], [-1.593, 0.998, 10.813], [-6.516, 3.755, 10.834], [-2.983, 3.72, 10.853], [1.449, 6.43, 10.849], [-4.77, 2.857, 11.447], [0.079, 3.802, 12.509], [0.846, 1.296, 12.647], [-2.474, 4.282, 12.65], [1.792, 5.736, 12.684], [-0.966, 6.644, 12.86], [3.029, 3.224, 12.921], [-1.967, 1.487, 12.913], [-2.88, 6.065, 14.548], [5.938, 5.626, 14.543], [3.512, 5.217, 14.581], [-6.012, 3.337, 14.498], [-3.679, 3.748, 14.5], [1.905, 7.05, 14.524], [0.409, 2.405, 14.729], [-1.303, 4.185, 14.736], [1.101, 4.774, 14.759], [2.756, 2.869, 16.0], [-2.071, 1.929, 16.008], [-0.455, 6.581, 15.954], [-4.693, 2.876, 16.589], [4.862, 4.705, 16.558], [0.07, 3.782, 16.657], [2.176, 5.625, 17.1], [-2.552, 4.706, 17.073], [0.618, 1.038, 17.078], [-4.963, 4.234, 18.564], [4.608, 6.071, 18.55], [-0.19, 5.16, 18.593], [-3.368, 2.391, 18.578], [-1.781, 6.999, 18.542], [1.413, 3.324, 18.579], [0.614, 7.465, 18.564], [3.801, 3.786, 18.543], [-0.976, 2.847, 18.596], [2.184, 5.66, 20.066], [-2.61, 4.648, 20.034], [0.674, 1.009, 20.057], [2.736, 2.876, 20.503], [-2.026, 1.912, 20.538], [-0.464, 6.564, 20.526], [-4.688, 2.848, 21.432], [4.888, 4.706, 21.142], [0.062, 3.77, 21.215]]}}], "notes_on_the_results": {"notes": ["in cell 1 one or more of the contact's atoms have at least four N neighbours, as in their nitride, which the mixed layer's thickness can miss; the barrier is that of this reacted interface", "in cell 1 the two interfaces together hold much more N than the semiconductor's formula gives, as the search could add and remove atoms; a real contact with less N to draw on could have another barrier", "the search could add or remove atoms at the chemical potentials given, as if from a reservoir, and the interface energy includes what that gained; had the two crystals been their only source, with pure elements left over, the same cells would give 1.04 J/m², or less if those elements reacted in turn", "the learned potential has no spin; in r²SCAN the moments were started parallel, and some may have turned over; no other start was tried, though another order may lie lower, and the real crystal may be antiferromagnetic or nonmagnetic"]}, "run_times": ["structure search with the learned potential PET-MAD (180 atoms): 864 s on 16 vCPUs (Intel Xeon).", "r²SCAN relaxation in our DFT code (180 atoms): 1,314 s on 16 vCPUs (Intel Xeon).", "r²SCAN single point in our DFT code (180 atoms): 3,191 s on 60 vCPUs (Intel Xeon).", "r²SCAN relaxation of the bulk contact, strained and unstrained, in our DFT code (6 atoms): 282 s on 4 vCPUs (Intel Xeon)."]}